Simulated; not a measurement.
{"material": "amorphous SiO₂/largely crystalline HfO₂ with an oxide layer of Dy, at 3.6×10¹⁴ cations/cm²", "family": "thinner and thicker dipole layers between amorphous silica and largely crystalline hafnia", "design": {"dopant": "Dy", "codopant": null, "share": 50, "cations": 4}, "added_cations_1e14_per_cm2": {"Dy": 3.63}, "method": "Learned potentials made this structure. NEP89 quenched the two films, and PET-MAD relaxed them, and then, with every mass set to 25 u, melted the middle of the stack at 5000 K, held it at 3200 K for 4.5 ps, cooled it to 1400 K in 9 ps and then to 100 K, and relaxed it. r²SCAN in our DFT code at 500 eV (PAW, Γ point, dipole correction) then relaxed it for up to 12 steps, towards 0.12 eV/Å. Atoms tagged 0 stayed where the potentials put them, and those tagged 2 moved as one body. The undoped stacks' and crystalline oxides' values were calculated beforehand in our DFT code, with the same PAW files. A threshold shift is the vacuum step of a blank, which is the same stack with a layer of HfO₂, less this stack's. The learned potential is poor for open 4f shells, so it melted Y in place of Dy, and only the DFT relaxation tells the two apart. There Dy is trivalent, with its 4f electrons held in the core, so their levels are left out of the gap. The blank's layer has as many cations as this one. What HSE06 adds to the blank is taken from a blank with eight. No cell was tested for whether bonds still join the silica to the hafnia.", "check_against_measurements": "At this dose the method failed its check. With La, Al and Y, mean shifts from the blank were 0.165 V off, where predicting no shift gives 0.166, though the three came out in the measured order. From the stack with no layer, which wasn't the check's zero, they were 0.05 V off. The measured values were interpolated or scaled from other doses, and the other elements and quantities are unchecked at this one. Measured with Dy alone, in other stacks: about −0.25 V from a 1 nm cap, of which an unknown share reached the interface (Van Elshocht et al., Journal of Vacuum Science and Technology B 27, 209, 2009).", "limits": "There is no silicon channel, gate metal or fixed charge, and the layer was put at the interface by hand. The potentials have no explicit long-range electrostatics. PET-MAD's energies favour large dipoles more than r²SCAN's do, so it probably exaggerates differences between layers. The slab's free faces can set its gap. The melt's height is fixed by an assumed volume for each oxide, which the added thickness mostly repeats.", "note": "This is one small glass. Its step scatters from glass to glass by 0.6 to 1.2 V, depending on the layer, so only the mean of many is a prediction. A state's shares are as our DFT code divides it among the atoms, and another division would give other shares.", "caution": "Some of these results are doubtful; see the notes after them.", "zero_of_the_shifts": "The blank only adds HfO₂ to HfO₂, which should shift nothing, yet its vacuum step lies 0.21 ± 0.05 V from that of the stack with no layer, for an unknown cause. So the zero of these shifts is unsure by about that much, and those from the blank were mostly more negative than the measured ones. This layer's mean shift is negative from the blank and positive from the stack with no layer, so the calculation doesn't show which way it moves a threshold.", "threshold_shift_of_all_cells_V": {"mean": -0.096, "standard_error": 0.072, "cells": 127, "mean_from_the_stack_with_no_layer": 0.116}, "r2SCAN": {"vacuum_step_hafnia_less_silica_eV": -0.949, "slab_gap_eV": 4.085, "highest_filled_state_shares": {"Si": 0.0, "O": 0.94, "Hf": 0.03, "Dy": 0.03}, "lowest_empty_state_shares": {"Si": 0.01, "O": 0.47, "Hf": 0.46, "Dy": 0.07}, "threshold_shift_V": -0.495, "largest_force_left_eV_per_angstrom": 0.098, "dopants": {"Dy": {"effective_coordination_number": 4.96, "oxygen_bond_angstrom": 2.245, "share_of_its_oxygens_on_Si": 0.53, "share_of_its_oxygens_on_Hf": 0.53}}, "Si_O_Si_bridges": 43, "oxygens_on_one_Si": 10, "O_O_bonds": 0}, "structure_from_the_learned_potentials": {"cell_angstrom": [10.5, 10.5, 28.0], "elements": "Si O O O O O O Si O Si O O Si O Si Si O O O O O O O Si O Si Si Si O Si O O Si O Si O O O Si Si O O O O O O Si Si O O O O O O Si Si O O O O O Si Si O O O O Si O Si O Si Hf O O Hf O O Hf Hf Hf O O Hf O O Hf O O O O O O Hf Hf O O Hf O O O O O O O O Hf O O Hf O O Hf Hf O O Hf O O O O O O Hf O Hf O O O Hf O O O Hf Hf Hf Hf O O O O O Hf Hf O O O Dy O O O Dy Dy Dy", "tags": "1110101010101110100110010101011000111110100101100001110011010011010000012111122211122211212122121112111211122212212212112221211112122121212122221111111111", "positions_angstrom": [[8.336, 3.412, 11.714], [3.734, 10.202, 10.766], [5.475, 4.336, 13.552], [4.388, 4.452, 6.216], [4.309, 9.764, 13.679], [7.135, 4.186, 6.149], [9.533, 2.39, 11.364], [8.097, 5.47, 6.524], [7.156, 2.625, 12.479], [2.338, 1.19, 5.96], [6.035, 1.191, 9.956], [5.652, 2.505, 7.593], [5.618, 7.58, 9.779], [6.767, 6.456, 10.086], [10.451, 5.249, 12.587], [0.326, 8.301, 8.585], [3.823, 7.369, 14.766], [5.387, 7.601, 8.194], [7.51, 8.94, 7.127], [8.148, 7.669, 12.047], [1.578, 6.337, 16.622], [2.685, 3.723, 7.928], [7.8, 0.941, 7.718], [0.658, 2.613, 11.3], [9.202, 10.196, 5.572], [5.659, 2.805, 13.076], [0.176, 9.542, 5.903], [0.886, 5.231, 15.575], [9.549, 5.746, 5.824], [4.493, 1.159, 10.542], [10.449, 6.554, 11.645], [5.148, 8.707, 5.932], [6.307, 1.23, 8.365], [0.181, 9.492, 7.517], [2.993, 8.683, 10.638], [5.498, 7.548, 12.882], [9.694, 8.235, 9.776], [4.065, 7.525, 10.225], [7.317, 5.163, 9.266], [5.132, 10.328, 6.188], [7.766, 4.053, 10.329], [1.743, 5.409, 5.988], [5.978, 4.854, 8.43], [2.033, 4.115, 15.516], [0.517, 6.892, 7.795], [3.582, 1.955, 9.511], [4.003, 8.227, 13.375], [0.481, 6.482, 6.221], [0.49, 7.967, 5.435], [2.345, 2.781, 5.503], [3.814, 0.568, 5.643], [6.229, 8.823, 10.664], [1.726, 8.622, 9.593], [1.475, 1.568, 12.155], [2.765, 4.144, 6.358], [6.256, 7.944, 6.863], [8.941, 4.602, 12.667], [7.028, 9.665, 13.196], [8.501, 5.274, 8.1], [4.601, 2.083, 11.911], [6.557, 0.323, 5.525], [7.849, 10.387, 6.456], [6.737, 8.469, 12.172], [10.189, 9.114, 12.414], [1.267, 0.123, 5.331], [1.053, 2.568, 9.704], [5.297, 0.058, 7.814], [2.272, 2.344, 8.674], [1.971, 1.234, 7.544], [5.749, 4.013, 7.039], [7.004, 6.656, 6.244], [9.676, 7.973, 11.425], [9.967, 2.202, 22.234], [4.348, 2.14, 16.94], [7.156, 4.004, 19.015], [0.575, 5.722, 18.528], [7.694, 7.493, 15.14], [3.569, 3.951, 22.661], [2.126, 7.45, 21.139], [4.717, 5.699, 22.227], [3.188, 3.77, 17.191], [9.582, 2.197, 17.032], [2.814, 8.245, 12.24], [9.965, 5.701, 22.243], [5.967, 5.7, 20.642], [6.009, 0.449, 22.608], [0.388, 2.07, 18.606], [9.865, 3.973, 18.878], [8.817, 7.452, 22.669], [4.436, 9.376, 16.717], [8.82, 0.458, 22.669], [9.753, 7.28, 18.427], [8.818, 3.95, 22.664], [4.716, 9.197, 22.233], [0.479, 9.059, 18.472], [0.716, 9.195, 20.657], [8.108, 0.39, 15.238], [8.457, 3.857, 17.433], [9.545, 9.145, 16.709], [0.76, 3.953, 22.607], [7.052, 7.445, 18.903], [7.099, 2.265, 17.081], [4.55, 0.444, 18.789], [3.244, 9.198, 20.845], [1.814, 7.383, 19.004], [1.894, 9.094, 17.065], [3.266, 7.598, 16.886], [8.496, 2.203, 20.845], [0.76, 0.451, 22.607], [7.382, 7.452, 21.136], [7.108, 0.476, 18.987], [3.568, 7.449, 22.66], [9.968, 9.201, 22.244], [5.732, 5.677, 18.474], [8.495, 9.204, 20.858], [3.241, 5.7, 20.844], [8.39, 0.505, 17.236], [0.723, 2.2, 20.652], [4.656, 3.966, 18.711], [1.793, 0.323, 19.006], [0.715, 5.704, 20.655], [3.247, 2.198, 20.85], [6.01, 3.956, 22.608], [5.702, 2.168, 18.544], [3.569, 0.448, 22.664], [5.629, 9.26, 18.565], [9.832, 0.295, 18.699], [1.87, 2.21, 17.373], [4.541, 7.463, 18.482], [7.383, 0.453, 21.141], [2.008, 4.256, 18.844], [8.494, 5.703, 20.854], [6.008, 7.446, 22.603], [8.162, 7.621, 17.116], [7.38, 3.953, 21.135], [2.989, 0.456, 17.235], [4.716, 2.2, 22.24], [7.176, 5.581, 16.925], [5.97, 2.206, 20.657], [4.432, 5.62, 16.701], [0.759, 7.452, 22.617], [5.97, 9.196, 20.65], [2.131, 3.949, 21.135], [2.132, 0.449, 21.136], [5.217, 1.813, 14.27], [10.04, 5.02, 16.532], [0.407, 5.696, 14.096], [5.952, 10.447, 15.041], [0.911, 4.133, 11.916], [6.975, 9.325, 17.062], [2.443, 0.609, 15.382], [8.99, 9.196, 14.244], [3.032, 1.086, 13.509], [5.816, 6.024, 14.833]]}, "structure_after_r2SCAN": {"cell_angstrom": [10.5, 10.5, 28.0], "elements": "Si O O O O O O Si O Si O O Si O Si Si O O O O O O O Si O Si Si Si O Si O O Si O Si O O O Si Si O O O O O O Si Si O O O O O O Si Si O O O O O Si Si O O O O Si O Si O Si Hf O O Hf O O Hf Hf Hf O O Hf O O Hf O O O O O O Hf Hf O O Hf O O O O O O O O Hf O O Hf O O Hf Hf O O Hf O O O O O O Hf O Hf O O O Hf O O O Hf Hf Hf Hf O O O O O Hf Hf O O O Dy O O O Dy Dy Dy", "tags": "1110101010101110100110010101011000111110100101100001110011010011010000012111122211122211212122121112111211122212212212112221211112122121212122221111111111", "positions_angstrom": [[8.296, 3.302, 11.647], [3.729, 10.153, 10.722], [5.433, 4.247, 13.432], [4.388, 4.452, 6.216], [4.337, 9.638, 13.567], [7.135, 4.186, 6.149], [9.492, 2.289, 11.284], [8.097, 5.47, 6.524], [7.12, 2.518, 12.416], [2.338, 1.19, 5.96], [6.038, 1.155, 9.948], [5.652, 2.505, 7.593], [5.602, 7.519, 9.766], [6.75, 6.4, 10.1], [10.4, 5.159, 12.444], [0.326, 8.301, 8.585], [3.78, 7.224, 14.605], [5.387, 7.601, 8.194], [7.51, 8.94, 7.127], [8.155, 7.613, 11.978], [1.499, 6.22, 16.413], [2.685, 3.723, 7.928], [7.8, 0.941, 7.718], [0.613, 2.515, 11.222], [9.202, 10.196, 5.572], [5.613, 2.718, 12.983], [0.176, 9.542, 5.903], [0.818, 5.131, 15.363], [9.549, 5.746, 5.824], [4.486, 1.108, 10.485], [10.378, 6.409, 11.429], [5.148, 8.707, 5.932], [6.307, 1.23, 8.365], [0.181, 9.492, 7.517], [2.984, 8.636, 10.585], [5.49, 7.44, 12.76], [9.663, 8.238, 9.725], [4.045, 7.464, 10.191], [7.322, 5.128, 9.262], [5.132, 10.328, 6.188], [7.725, 3.951, 10.268], [1.743, 5.409, 5.988], [5.978, 4.854, 8.43], [1.951, 4.006, 15.284], [0.517, 6.892, 7.795], [3.58, 1.919, 9.474], [3.998, 8.116, 13.259], [0.481, 6.482, 6.221], [0.49, 7.967, 5.435], [2.345, 2.781, 5.503], [3.814, 0.568, 5.643], [6.223, 8.782, 10.603], [1.718, 8.601, 9.556], [1.439, 1.425, 12.001], [2.765, 4.144, 6.358], [6.256, 7.944, 6.863], [8.9, 4.504, 12.581], [7.01, 9.581, 13.109], [8.501, 5.274, 8.1], [4.555, 2.056, 11.823], [6.557, 0.323, 5.525], [7.849, 10.387, 6.456], [6.731, 8.387, 12.095], [10.267, 8.949, 12.357], [1.267, 0.123, 5.331], [1.014, 2.558, 9.638], [5.297, 0.058, 7.814], [2.272, 2.344, 8.674], [1.971, 1.234, 7.544], [5.749, 4.013, 7.039], [7.004, 6.656, 6.244], [9.678, 7.879, 11.343], [9.873, 2.066, 21.983], [4.282, 2.006, 16.699], [7.056, 3.861, 18.758], [0.487, 5.587, 18.297], [7.662, 7.362, 14.942], [3.475, 3.814, 22.409], [2.033, 7.313, 20.888], [4.624, 5.563, 21.976], [3.118, 3.624, 16.954], [9.517, 2.083, 16.804], [2.774, 8.186, 12.169], [9.871, 5.565, 21.991], [5.873, 5.564, 20.391], [5.915, 0.313, 22.357], [0.332, 1.977, 18.354], [9.752, 3.857, 18.641], [8.724, 7.316, 22.418], [4.379, 9.236, 16.502], [8.727, 0.322, 22.417], [9.682, 7.138, 18.207], [8.724, 3.814, 22.413], [4.622, 9.06, 21.981], [0.41, 8.934, 18.235], [0.623, 9.058, 20.406], [8.113, 0.292, 15.05], [8.371, 3.723, 17.184], [9.496, 9.001, 16.512], [0.666, 3.816, 22.356], [6.975, 7.306, 18.666], [7.022, 2.117, 16.835], [4.478, 0.313, 18.556], [3.151, 9.062, 20.594], [1.742, 7.245, 18.758], [1.834, 8.959, 16.844], [3.196, 7.464, 16.698], [8.402, 2.066, 20.594], [0.667, 0.315, 22.356], [7.288, 7.315, 20.884], [7.03, 0.344, 18.748], [3.475, 7.313, 22.408], [9.874, 9.064, 21.993], [5.64, 5.53, 18.247], [8.401, 9.067, 20.607], [3.147, 5.564, 20.592], [8.347, 0.387, 17.037], [0.63, 2.064, 20.4], [4.553, 3.823, 18.484], [1.722, 0.198, 18.758], [0.621, 5.568, 20.404], [3.154, 2.062, 20.599], [5.916, 3.82, 22.356], [5.621, 2.036, 18.3], [3.476, 0.311, 22.412], [5.557, 9.132, 18.326], [9.783, 0.184, 18.474], [1.806, 2.073, 17.11], [4.476, 7.328, 18.27], [7.289, 0.316, 20.889], [1.891, 4.083, 18.597], [8.4, 5.566, 20.603], [5.915, 7.31, 22.352], [8.098, 7.486, 16.914], [7.286, 3.816, 20.884], [2.915, 0.314, 16.999], [4.622, 2.063, 21.988], [7.092, 5.457, 16.688], [5.876, 2.07, 20.406], [4.352, 5.48, 16.499], [0.665, 7.316, 22.366], [5.876, 9.059, 20.399], [2.037, 3.813, 20.883], [2.038, 0.312, 20.885], [5.159, 1.706, 14.144], [9.965, 4.889, 16.291], [0.365, 5.692, 13.913], [5.945, 10.369, 14.917], [0.875, 4.015, 11.861], [6.924, 9.2, 16.829], [2.35, 0.446, 15.154], [8.982, 9.06, 14.125], [3.012, 0.912, 13.318], [5.787, 5.918, 14.689]]}, "notes_on_the_results": {"known_limit": "Where our DFT code holds a lanthanide's 4f shell in the core, it uses pslibrary's PAW files with an added f projector. That projector was set by agreement with VASP, so a repeat in VASP isn't wholly independent. "}, "run_times": ["melt and quench of 2 cells with the learned potential PET-MAD, 64 runs (154 atoms): 2,453 to 8,651 s each on 4 vCPUs (AMD EPYC, Intel Xeon).", "r²SCAN relaxation in our DFT code, 128 runs (154 atoms): 119 to 1,497 s each on 16 vCPUs (AMD EPYC, Intel Xeon).", "HSE06 single point in our DFT code, 4 runs (154 atoms): 420 to 805 s each on 16 vCPUs (AMD EPYC, Intel Xeon)."]}